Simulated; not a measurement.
{"formula": "TiF4", "space_group": "Pnma", "property": "point defect", "of": {"defect": "Pm on Ti's site", "site": ["Ti", "4c", 0.0983, 0.25, 0.5522]}, "method": {"name": "r²SCAN+rVV10 supercell at one k-point, searched from several starting structures in PBEsol, corrected for its size, and set against HSE06's band edges, with the 4f electrons of Pm held in the core, as many as Pm³⁺ has", "program": "VASP 6.6.1, with our DFT code for the band edges and the permittivity, and pydefect 0.10.1 for the correction", "known_error": "This sort of defect wasn't checked systematically, but donors' levels deeper than 0.1 eV were 0.4 eV from measured ones on average, and anion vacancies' 0.6 eV; any level at which the 4f shell of Pm gains or loses an electron is missing, and so is any charge that needs one; formation energies were 0.5 eV off for Schottky and Frenkel pairs, nearly all in halides, and a like calculation of neutral oxygen vacancies was 0.8 eV off."}, "notes": ["Only the nearest neighbours are listed, so longer bonds may be left out.", "The remaining notes are on the crystal's structure and ground state.", "A real form can lie above another if it is made at high pressure or temperature. DFT can also misrank two forms, as r²SCAN puts rutile above anatase, and hcp Co above bcc.", "The gap of a halide in r²SCAN+rVV10 is typically 25 to 35% too narrow, by our tests."], "caution": "Some of these results are doubtful; see the notes after them.", "values": {"stable_charges": null, "transition_levels": null}, "structure": {"cell": {"a": 22.131, "b": 3.859, "c": 9.401}, "sites": [["Ti", "4c", 0.0732, 0.25, 0.1434], ["Ti", "4c", 0.0983, 0.25, 0.5522], ["Ti", "4c", 0.2366, 0.25, 0.297], ["F", "4c", 0.0242, 0.25, 0.6169], ["F", "4c", 0.0694, 0.25, 0.3549], ["F", "4c", 0.0895, 0.25, 0.9633], ["F", "4c", 0.1386, 0.25, 0.7114], ["F", "4c", 0.1606, 0.25, 0.1847], ["F", "4c", 0.1769, 0.25, 0.4511], ["F", "4c", 0.2715, 0.25, 0.7992], ["F", "4c", 0.2753, 0.25, 0.1348], ["F", "4c", 0.296, 0.25, 0.4189], ["F", "4c", 0.3997, 0.25, 0.0345], ["F", "4c", 0.4218, 0.25, 0.6605], ["F", "4c", 0.4943, 0.25, 0.365]], "relaxed_in": "r²SCAN+rVV10", "starting_structure": "a calculated one from the Materials Project"}, "ground_state": {"method": "r²SCAN+rVV10", "program": "our DFT code", "energy_above_hull_meV_per_atom": 9, "magnetic_order": "none"}, "notes_on_the_results": {"notes": ["Charges from +1 to −1 were calculated, in a supercell of 180 atoms whose images lie 9.4 Å apart. There, at one mean-value k-point, away from Γ, VASP relaxed twelve defect structures with PBEsol, and then, with r²SCAN+rVV10, the best at each charge that the defect held. A relaxation stops, often at its first step in the second functional, once it is predicted to gain under 4 meV more in the first or 8 meV in the second, and that gain is counted. One that runs out of steps may have up to 50 meV left. The size correction (after Kumagai and Oba) uses a static permittivity of 5 to 22 by axis. Of three sites it is on the one that is lowest at a charge of −1, by 0.51 and 0.83 eV in PBEsol. Its other charges were started only there, and on another site its levels may differ.", "The band edges are HSE06's, by our DFT code, 6.5 eV apart. Aligned by the mean electrostatic potential, HSE06's valence-band top lies 1.03 eV below r²SCAN+rVV10's, and its conduction-band bottom 0.65 eV above r²SCAN+rVV10's, whose gap is 4.78 eV with the supercell's settings. Unless it is said below, a deep level stays put while those edges move, so its depth changes by that edge's shift.", "The defect's levels aren't settled, since at a charge of +1 a run didn't finish or didn't settle.", "The study goes on without counting those runs of the defect, so none of the numbers below is settled. As the Fermi level rises through the gap, the defect's charge goes from 0 to −1. (0/−1) lies 2.26 eV above the valence-band top and 4.19 eV below the conduction-band bottom. But one of the defect's orbitals is on the border between those that move with their band edge and those that don't, which leaves its donor level (between 5.92 and 6.46 eV below the conduction-band bottom) unsettled. A missing state could only deepen the acceptor level.", "At a charge of −1, it has 6 F at 2.09 to 2.51 Å, where Ti had 6 F at 1.74 to 1.98 Å, and lies 0.7 Å off the site, and one F atom has moved 1.4 Å away from the defect's site. At a charge of 0, with one unpaired electron and 96% of the atoms' spin on two F, it has 7 F at 2.20 to 2.46 Å, where Ti had 6 F at 1.74 to 1.98 Å, and lies 0.9 Å off the site, and one F atom has moved 1.4 Å away from the defect's site.", "Formation energy, not settled: 1.58 eV with the Fermi level in mid-gap (2.54 eV at the valence-band top and −1.65 eV at the conduction-band bottom), under the conditions of growth that favour the defect most, with chemical potentials, counted from the elements at 0 K, of −14.85 eV for Pm and −13.87 eV for Ti, in equilibrium with F₂ gas at 1000 K and 1 bar and solid PmF₃ (structure by analogy). Where the energy is below zero, the defect would form until it had moved the Fermi level.", "At a charge of 0 the defect can capture an electron from the conduction-band bottom, which frees 4.19 eV. Its luminescence isn't settled, since the run at a charge of −1 with the atoms held didn't finish.", "At a charge of +1 and −1 at least one starting structure didn't settle, or rearranged the whole cell, and is left out. The 4f electrons of Pm are held in the core, so any band edge, level or trapping that they would bring is left out.", "The remaining notes are on the crystal's structure and ground state.", "The crystal lies 9 meV per atom above another structure of this formula, one from our own calculations in space group P-42_1m."]}, "run_times": {"this_property": ["Our DFT code, r²SCAN single point (60 atoms, 12 k-points): 35 s on 4 vCPUs (AMD EPYC).", "Our DFT code, r²SCAN single point (60 atoms, 48 k-points): 28 s on 16 vCPUs (AMD EPYC).", "Our DFT code, r²SCAN single point with band energies, 3 runs (60 atoms, 12 k-points): from 11 s (bands at 6 k-points) to 40 s (bands at 49 k-points) on 16 vCPUs (AMD EPYC), summing to 65 s.", "Our DFT code, HSE06 single point with band energies (60 atoms, 10 k-points, bands at 1 k-point): 3.5 min on 32 vCPUs (AMD EPYC).", "Our DFT code, r²SCAN single point with band energies (60 atoms, 24 k-points, bands at 4 k-points): 15 s on 16 vCPUs (AMD EPYC).", "Our DFT code, r²SCAN DFPT Γ-point phonons, permittivity and Born charges with their ground state (60 atoms, 12 k-points, further k-points of its own for the field's response): 4.1 min on 16 vCPUs (AMD EPYC).", "pydefect, finite-size charge corrections, 7 runs: 3 to 6 s each on 4 vCPUs (AMD EPYC), summing to 33 s.", "Its runs, timed or not, include those on the perfect crystal, and any on an element, but not those behind its hull of competing phases."]}}